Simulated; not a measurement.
{"formula": "Ca4RhSn", "space_group": "C2/c", "property": "orbital make-up of the electronic states", "method": {"name": "r²SCAN, with Löwdin's projections of the states", "program": "our DFT code", "known_error": "In our tests on 61 crystals, our DFT code and VASP agreed within 0.05 eV on a centre and 1 point on a share nine times in ten, but another choice of orbitals often changes a share by 10 to 60% of itself, and typically moves a centre by 0.1 eV, or by 0.3 for an early metal's d and 0.7 for a metal's p."}, "notes": ["Our DFT code projects the states on free atoms' orbitals, made orthogonal by Löwdin's method, and our own script averages over energy, so counts and shares are approximate.", "The values leave out spin–orbit coupling."], "caution": "Some of these results are doubtful; see the notes after them.", "structure": {"cell": {"a": 9.239, "b": 13.961, "c": 6.262, "beta": 116.82}, "sites": [["Ca", "8f", 0.1151, 0.1684, 0.0728], ["Ca", "8f", 0.2146, 0.4373, 0.3147], ["Rh", "4e", 0, 0.0025, 0.25], ["Sn", "4e", 0, 0.6357, 0.25]], "relaxed_in": "r²SCAN", "starting_structure": "a calculated one from the Alexandria database"}, "values": {"filled_shells": null, "shares_at_the_fermi_level_percent": null}, "ground_state": {"method": "r²SCAN", "program": "our DFT code", "energy_above_hull_meV_per_atom": 38, "magnetic_order": "ferromagnetic", "kind_of_order_is_decided_in_this_method": false}, "notes_on_the_results": {"notes": ["A run for this analysis departs from the ground state's: a moment differs by 0.30 μB. So one of the two isn't converged, or they are in different states. For that reason its figures, which follow, don't count as the crystal's values. Filled states per atom, of the shells that this analysis covers, with their centre, and in brackets their mean energies around the 10% and the 90% mark: Rh 4d, 9.0 electrons at −1.91 eV (−2.51 to −1.12); Sn 5s, 1.7 electrons at −7.15 eV (−7.42 to −4.85); Sn 5p, 4.3 electrons at −1.62 eV (−2.78 to −0.72). Energies are from the Fermi level, and states are counted down to −12 eV, or −17 for Sn 5s and Sn 5p. A shell may have gaps between its marks, and a little weight in a distant band can pull either one far out.", "A run for this analysis departs from the ground state's: a moment differs by 0.30 μB. So one of the two isn't converged, or they are in different states. For that reason its figures, which follow, don't count as the crystal's values. States at the Fermi level, per eV and per atom of each element: Ca 3d 0.373, Rh 4d 0.185, Sn 5s 0.026 and Sn 5p 0.515. So the states there are 45% Ca 3d, 6% Rh 4d, 1% Sn 5s, 16% Sn 5p and 33% in other orbitals. The d shell of Ca is wide enough to take in part of its neighbours' states, so its share can be too high. All the states, of both spins, per eV and atom: 0.552 at the Fermi level. Below it they average 0.573 over 0.3 eV and 0.697 over 1.5 eV, and above it 0.533 and 0.710. Within 1.5 eV of the Fermi level, and averaged over about 0.1 eV, that density is highest (1.40) at −1.05 eV, and stays above half of that from −2.83 to −0.93 eV, which reaches beyond those 1.5 eV. It is lowest (0.12) at −0.70 eV.", "The remaining notes are on the crystal's structure and ground state.", "The magnetic order is undecided, since a rougher run with opposed spins, which are slight within the atomic spheres, ended near or below parallel spins and wasn't followed up. DFT often gives a metal weak moments that the real one lacks, so this one's may not be real."]}, "run_times": {"this_property": ["Our DFT code, r²SCAN single point with density of states, 4 runs (12 atoms, 1,200-point k-mesh for the density of states, spin-polarised): from 2.8 min (175 k-points) to 5.4 min (640 k-points) on 16 vCPUs (AMD EPYC), summing to 17 min.", "Of these, the runs added for the analysis of the shells (methods run: r²SCAN) used 2.4 vCPU-hours.", "Of these, the runs added for the analysis of the Fermi level (methods run: r²SCAN) used 2.1 vCPU-hours.", "A calculation may also rest on runs that weren't added for it."]}}